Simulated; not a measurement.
{"formula": "GaVO4", "space_group": "Cmcm", "property": "quasiparticle band gap", "method": {"name": "G₀W₀ from r²SCAN with the DFT code's correction for the incomplete basis, without phonons or spin–orbit coupling, but for the values that name the coupling", "program": "The DFT code, with the basis correction from", "known_error": "In our tests on 28 compounds of Ti, V or Cr, G₀W₀ from r²SCAN with the basis correction and the self-energy's diagonal alone missed 9 measured band gaps by 0.3 eV on average (by 6% in the median) and by 0.9 at worst, and was too wide in 7 and too narrow in 2. It lay from 0.27 eV below to 2.61 eV above the 19 measured optical gaps, which excitons can lower, and differed from them by 32% in the median. Spin–orbit coupling was included in 24 of those tests."}, "notes": ["For the gap with spin–orbit coupling, each band edge is moved as the coupling moves it in r²SCAN.", "Excitons absorb light below this gap: by some tens of meV in a covalent semiconductor, by up to several tenths of an eV in an oxide, and by 1 to 4 eV where molecular ions or separate groups, such as NO₂⁻ or VO₄³⁻, hold them.", "Coordinates of k are in the reciprocal axes of the conventional cell."], "values": {"band_gap_eV": 5.15, "gap_type": "indirect, but nearly direct", "valence_top_at": "Γ", "conduction_bottom_at": "zone-boundary point k = (0, 1, 0)", "least_direct_gap_eV": 5.18, "least_direct_gap_at": "Γ", "numerical_error_eV": 0.25, "quasiparticle_weight_at_valence_top": 0.75, "quasiparticle_weight_at_conduction_bottom": 0.75, "gap_between_the_same_states_in_r²SCAN_eV": 3.57, "gap_between_the_same_states_with_bare_exchange_eV": 15.7, "band_gap_with_spin_orbit_eV": 5.15, "least_direct_gap_with_spin_orbit_eV": 5.18}, "structure": {"cell": {"a": 5.576, "b": 8.194, "c": 6.017}, "sites": [["Ga", "4a", 0, 0, 0], ["V", "4c", 0, 0.3579, 0.25], ["O", "8f", 0, 0.238, 0.0297], ["O", "8g", 0.2338, 0.9794, 0.25]], "relaxed_in": "r²SCAN", "starting_structure": "a calculated one from the Alexandria database"}, "ground_state": {"method": "r²SCAN", "program": "dft", "energy_above_hull_meV_per_atom": 0, "band_gap_eV": 3.56, "magnetic_order": "none"}, "notes_on_the_results": {"notes": ["Other k-points, in another valley or along a flat band, lie so near an edge in energy that whether the gap is direct is too close to tell. Taken at face value, the conduction band is about as high at a point near k = (0.22, 1, 0) as at the zone-boundary point k = (0, 1, 0).", "On 64 k-points, with the screening and the empty bands cut off at 100 eV, G₀W₀'s gap is an unconverged 5.44 eV between the final edge states. Extrapolating the mesh, from 32 and 64 points, changes that by 0.00 eV. The DFT code's own correction for the incomplete basis, taken from two further runs on that finer mesh, one without it and one with it and with the program's own choice of bands and screening cutoff, changes it by −0.28 eV. The numerical error is about ±0.25 eV, mostly from the basis. The basis's share of that error isn't measured for this crystal, but is taken as 40% of the correction, and at least 0.25 eV.", "The compact d levels of V converge very slowly with the basis in GW, so where they form a band edge, the gap rests on the DFT code's correction for that basis, and may be off by a few tenths of an eV. Its accuracy isn't established for V, where the error may be larger.", "Spin–orbit coupling changes r²SCAN's gap by under 0.02 eV.", "As is usual, this G₀W₀ takes only the self-energy's diagonal, and linearises the quasiparticle equation. The weights Z are from the runs without the basis correction.", "The DFT code gives the quasiparticle levels and their correction for the basis, and our own scripts extrapolate them in k-points and interpolate them onto a denser mesh of k-points."]}, "run_times": {"this_property": ["G₀W₀@r²SCAN quasiparticle energies with their ground state (12 atoms, 32 k-points, 362 bands, 100 eV screening cutoff): 24 s on 4 vCPUs (AMD EPYC).", "G₀W₀@r²SCAN quasiparticle energies with their ground state (12 atoms, 64 k-points, 362 bands, 100 eV screening cutoff): 19 s on 16 vCPUs (AMD EPYC).", "r²SCAN single point with band energies, 2 runs (12 atoms, 60 k-points): 6 s (bands at 9 k-points) and 7 s (bands at 2 k-points) on 4 vCPUs (AMD EPYC).", "G₀W₀@r²SCAN quasiparticle energies without the basis correction, with their ground state (12 atoms, 64 k-points, 362 bands, 100 eV screening cutoff): 87 s on 4 vCPUs (Intel Xeon).", "G₀W₀@r²SCAN quasiparticle energies with the basis correction, with their ground state (12 atoms, 64 k-points, 263 bands, 100 eV screening cutoff): 75 s on 4 vCPUs (Intel Xeon).", "r²SCAN+SOC single point with band energies (12 atoms, 60 k-points, with a search for the band edges over many further k-points): 10 s on 16 vCPUs (AMD EPYC).", "Together these used 21 vCPU-minutes."]}}